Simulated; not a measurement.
{"formula": "Sc2AgAuSn2", "space_group": "Pm", "property": "Mössbauer parameters", "of": {"nucleus": "197Au"}, "method": {"name": "r²SCAN", "program": "dft", "known_error": "Those of linear gold(I) were 11 to 38% too small, and those of square-planar gold(III) up to 1.9 mm/s off, most of all where the measured one is near zero."}, "notes": ["Spin–orbit coupling is left out, which can move the gradients at and beside Au and Sn. In our tests it moved some heavy elements' by next to nothing, and Bi's in Bi₂Se₃ by over half.", "The line was fitted to shifts from −1.47 to +2.45 mm/s, so one outside that range may be further off."], "caution": "The crystal's structure or ground state is in some doubt; see the notes after the results.", "structure": {"cell": {"a": 7.928, "b": 4.576, "c": 15.178, "beta": 100.01}, "sites": [["Sc", "1a", 0, 0, 0], ["Sc", "1a", 0.2482, 0, 0.7503], ["Sc", "1a", 0.4969, 0, 0.4993], ["Sc", "1a", 0.7494, 0, 0.2501], ["Sc", "1b", 0.0039, 0.5, 0.5021], ["Sc", "1b", 0.2517, 0.5, 0.2515], ["Sc", "1b", 0.5009, 0.5, -0.0001], ["Sc", "1b", 0.7535, 0.5, 0.7515], ["Ag", "1a", 0.0632, 0, 0.188], ["Ag", "1a", 0.5631, 0, 0.688], ["Ag", "1a", 0.8131, 0, 0.4385], ["Ag", "1b", 0.5626, 0.5, 0.1876], ["Au", "1a", 0.3128, 0, 0.9376], ["Au", "1b", 0.0636, 0.5, 0.6887], ["Au", "1b", 0.3125, 0.5, 0.4381], ["Au", "1b", 0.8134, 0.5, 0.938], ["Sn", "1a", 0.123, 0, 0.3748], ["Sn", "1a", 0.3755, 0, 0.126], ["Sn", "1a", 0.6251, 0, 0.8747], ["Sn", "1a", 0.8735, 0, 0.625], ["Sn", "1b", 0.1262, 0.5, 0.876], ["Sn", "1b", 0.378, 0.5, 0.6264], ["Sn", "1b", 0.6274, 0.5, 0.3754], ["Sn", "1b", 0.8761, 0.5, 0.1265]], "relaxed_in": "r²SCAN", "starting_structure": "a calculated one from the Open Quantum Materials Database"}, "values": {"sites": {"Au1": {"isomer_shift_mm_per_s": null, "quadrupole_splitting_mm_per_s": 0.09, "Vzz_1e21_V_per_m2": 0.86, "asymmetry": 0.45, "Vzz_axis": "along c (along its bonds to Sc and Sn)"}, "Au2": {"isomer_shift_mm_per_s": null, "quadrupole_splitting_mm_per_s": -0.11, "Vzz_1e21_V_per_m2": -0.99, "asymmetry": 0.15, "Vzz_axis": "along c"}, "Au3": {"isomer_shift_mm_per_s": null, "quadrupole_splitting_mm_per_s": 0.07, "Vzz_1e21_V_per_m2": 0.68, "asymmetry": 0.19, "Vzz_axis": "at 29° to its shortest bond (to Sc)"}, "Au4": {"isomer_shift_mm_per_s": null, "quadrupole_splitting_mm_per_s": 0.06, "Vzz_1e21_V_per_m2": 0.49, "asymmetry": 0.77, "Vzz_axis": "at 15° to its shortest bond (to Sc)"}}}, "ground_state": {"method": "r²SCAN", "program": "dft", "energy_above_hull_meV_per_atom": 13, "magnetic_order": "none"}, "notes_on_the_results": {"notes": ["The parameters are for atoms at rest. Velocities are for the γ ray of 77.3 keV. The splitting has the sign of eQVzz, for the ground level's tabulated quadrupole moment Q of +547 mb (Stone, IAEA, INDC(NDS)-0833, 2021). A site's number counts its element's sites in the structure's order.", "At Au1 the isomer shift comes out as +4.60 mm/s.", "At Au2 the isomer shift comes out as +4.69 mm/s.", "At Au3 the isomer shift comes out as +4.68 mm/s.", "At Au4 the isomer shift comes out as +4.65 mm/s.", "By Löwdin's projections in the DFT code, Au1's d orbitals hold 9.54 electrons, and dxy + dx²−y² − (dxz + dyz)/2 − dz² is 0.00, with z along the axis of Vzz; Au2's d orbitals hold 9.53 electrons, and dxy + dx²−y² − (dxz + dyz)/2 − dz² is 0.00, with z along the axis of Vzz; Au3's d orbitals hold 9.53 electrons, and dxy + dx²−y² − (dxz + dyz)/2 − dz² is 0.00, with z along the axis of Vzz. These counts move charge from anions to cations, so they compare only between sites with like neighbours, and to about 0.03 electron. A positive imbalance makes Vzz more positive, but uneven p orbitals, which aren't counted, often outweigh it.", "The isomer shift is against a source in Pt, from the density at the nucleus by a straight line that is fitted to the measured shifts of 12 sites. It misses those by nearly a fifth of their range, so the shift isn't given as a value.", "The remaining notes are on the crystal's structure and ground state.", "The ground state's bands, in r²SCAN, touch or overlap only slightly, and that functional can close a real gap."]}, "run_times": {"this_property": ["r²SCAN single point with electric field gradients (24 atoms, 336 k-points): 2.0 min on 16 vCPUs (Intel Xeon).", "r²SCAN single point with electric field gradients on a coarser k-mesh as a check (24 atoms, 180 k-points): 1.8 min on 16 vCPUs (Intel Xeon).", "r²SCAN single point (24 atoms, 180 k-points): 2.8 min on 16 vCPUs (Intel Xeon).", "Together these used 1.8 vCPU-hours."]}}